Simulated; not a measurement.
{"formula": "MgHf2C", "space_group": "R-3m", "property": "plasma frequency and Fermi velocity", "method": {"name": "r²SCAN", "program": "The DFT code and BoltzTraP2 26.3.1", "known_error": "In our tests on 28 metals, its plasma frequencies missed the measured ones by 13% in the median and were mostly too high, most of all in the magnets Fe and FeSn, at 1.7 and 2.6 times the measured."}, "notes": ["BoltzTraP2 interpolated the bands from 776 irreducible k-points. The sums over the Fermi surface are at 300 K, without spin–orbit coupling. The plasma frequency is Drude's, unscreened. All electrons are taken to have one mean free path λ, which isn't calculated. Correlations that make electrons heavier are left out."], "structure": {"cell": {"a": 3.275, "c": 23.297}, "sites": [["Mg", "3a", 0, 0, 0], ["Hf", "6c", 0, 0, 0.2197], ["C", "3b", 0, 0, 0.5]], "relaxed_in": "r²SCAN", "starting_structure": "a calculated one from the Alexandria database"}, "values": {"plasma_frequency_eV": 3.59, "rms_fermi_velocity_1e5_m_per_s": 4.15, "resistivity_times_mean_free_path_1e-16_ohm_m2": 18.0, "lowest_plasma_frequency_eV": 2.63, "highest_plasma_frequency_eV": 3.98, "resistivity_times_mean_free_path_along_best_axis_1e-16_ohm_m2": 14.9, "resistivity_times_mean_free_path_along_worst_axis_1e-16_ohm_m2": 30.5}, "ground_state": {"method": "r²SCAN", "program": "dft", "energy_above_hull_meV_per_atom": 29, "magnetic_order": "none"}, "notes_on_the_results": {"notes": ["The plasma frequency is 3.98 eV in the ab plane and 2.63 along c, with a root mean square of 3.59. On their own k-mesh, these sums have 0.52 states per eV and atom at the Fermi level.", "The resistivity times λ is 14.9 × 10⁻¹⁶ Ω m² in the ab plane and 30.5 along c, with a harmonic mean of 18.0."]}, "run_times": {"this_property": ["r²SCAN single point with band energies, 4 runs (4 atoms, 722 k-points): from 7 s (bands at 112 k-points) to 18 s (bands at 320 k-points) on 4 vCPUs, summing to 52 s.", "r²SCAN single point with band energies (4 atoms, 722 k-points, bands at 776 k-points): 14 s on 16 vCPUs (Intel Xeon).", "BoltzTraP2, band interpolation and Boltzmann transport, 3 runs (4 atoms, 2 bands): from 5 s (112 irreducible k-points) to 7 s (776 irreducible k-points) on 4 vCPUs (AMD EPYC), summing to 17 s.", "Together these used 8.3 vCPU-minutes."]}}